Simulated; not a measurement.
{"material": "amorphous SiO₂/largely crystalline HfO₂ with an oxide layer of 50% Cs and 50% Sc", "family": "dipole layers between amorphous silica and largely crystalline hafnia", "design": {"dopant": "Cs", "codopant": "Sc", "share": 50}, "added_cations_1e14_per_cm2": {"Cs": 3.63, "Sc": 3.63}, "method": "Learned potentials made this structure. NEP89 quenched the two films, and PET-MAD relaxed them, and then, with every mass set to 25 u, melted the middle of the stack at 5000 K, held it at 3200 K for 4.5 ps, cooled it to 1400 K in 9 ps and then to 100 K, and relaxed it. r²SCAN at 500 eV (PAW, Γ point, dipole correction) then relaxed it for up to 12 steps, towards 0.12 eV/Å. Atoms tagged 0 stayed where the potentials put them, and those tagged 2 moved as one body. The undoped stacks' and crystalline oxides' values were calculated beforehand in the DFT code, with the same PAW files. A threshold shift is the vacuum step of a blank, which is the same stack with a layer of HfO₂, less this stack's.", "check_against_measurements": "This method missed its check: for six elements, differences between mean shifts were 0.32 V off, where 0.25 was allowed and predicting no change gives 0.44. That supports a large change's direction, and not its size. The other quantities are unchecked. No measured shift was compared for Cs. Measured with Sc alone, in other stacks: −0.05 V for a whole film of its oxide, with fixed charge taken out (Adachi et al., ECS Transactions 11(4), 157, 2007).", "limits": "There is no silicon channel, gate metal or fixed charge, and the layer was put at the interface by hand. The potentials have no explicit long-range electrostatics. PET-MAD's energies favour large dipoles more than r²SCAN's do, so it probably exaggerates differences between layers. The slab's free faces can set its gap. The melt's height is fixed by an assumed volume for each oxide, which the added thickness mostly repeats.", "note": "This is one small glass. Its step scatters from glass to glass by 0.6 to 1.2 V, depending on the layer, so only the mean of many is a prediction. A state's shares are as the DFT code divides it among the atoms, and another division would give other shares.", "zero_of_the_shifts": "The blank only adds HfO₂ to HfO₂, which should shift nothing, yet its vacuum step lies 0.26 ± 0.05 V from that of the stack with no layer, for an unknown cause. So the zero of these shifts is unsure by about that much, and those from the blank were mostly more negative than the measured ones.", "threshold_shift_of_all_cells_V": {"mean": -1.004, "standard_error": 0.094, "cells": 127, "mean_from_the_stack_with_no_layer": -0.738}, "r2SCAN": {"vacuum_step_hafnia_less_silica_eV": 0.291, "slab_gap_eV": 3.888, "highest_filled_state_shares": {"Si": 0.01, "O": 0.95, "Hf": 0.02, "Cs": 0.01, "Sc": 0.01}, "lowest_empty_state_shares": {"Si": 0.25, "O": 0.71, "Hf": 0.0, "Cs": 0.03, "Sc": 0.01}, "threshold_shift_V": -1.77, "largest_force_left_eV_per_angstrom": 0.078, "dopants": {"Cs": {"effective_coordination_number": 7.72, "oxygen_bond_angstrom": 3.151, "share_of_its_oxygens_on_Si": 0.63, "share_of_its_oxygens_on_Hf": 0.33}, "Sc": {"effective_coordination_number": 4.21, "oxygen_bond_angstrom": 2.005, "share_of_its_oxygens_on_Si": 0.33, "share_of_its_oxygens_on_Hf": 0.6}}, "Si_O_Si_bridges": 46, "oxygens_on_one_Si": 5, "O_O_bonds": 0}, "structure_from_the_learned_potentials": {"cell_angstrom": [10.5, 10.5, 30.0], "elements": "Si O Si O O O O O O Si O O Si O O O Si O O O Si O O O Si O O O O O Si O Si Si Si Si Si Si O O O O O Si Si O O O Si O O Si O Si Si O O Si O Si O O O O Si O O O O O Si O O Hf O O O O O O O O Hf Hf O Hf O O Hf O O O O O O O O O Hf Hf Hf Hf Hf Hf Hf O Hf O O O O O Hf Hf Hf Hf O O O Hf O O O Hf O O O Hf O O O O O Hf Hf O O O O Hf O Hf O O O O Cs O Cs Cs O O O Sc Sc Sc Cs O Sc O", "tags": "0010100110000100011111110000010100001110001101101101011001100100011011102112212211121121212121122212121112211112112122112222112222121221121212211111111111111111", "positions_angstrom": [[4.132, 8.754, 6.157], [2.688, 8.373, 5.455], [0.825, 0.014, 11.492], [7.721, 10.191, 6.518], [8.141, 8.968, 12.458], [3.812, 10.216, 6.765], [1.936, 1.716, 6.276], [3.67, 3.084, 10.27], [4.088, 9.009, 12.479], [5.612, 3.394, 6.869], [0.353, 2.418, 8.365], [10.269, 0.332, 6.871], [8.254, 7.881, 8.692], [9.331, 2.831, 10.544], [8.756, 3.938, 8.127], [3.432, 5.638, 8.575], [9.342, 2.672, 8.959], [1.441, 1.189, 10.527], [1.962, 7.391, 12.373], [6.262, 2.47, 10.746], [3.53, 7.605, 11.872], [5.418, 4.908, 10.926], [5.478, 2.204, 13.17], [1.215, 6.512, 10.095], [0.407, 1.832, 6.827], [3.043, 1.366, 8.545], [9.001, 9.326, 8.675], [4.945, 4.82, 6.446], [0.233, 7.231, 5.777], [0.609, 9.044, 10.834], [9.237, 6.753, 6.215], [3.48, 7.742, 10.218], [8.638, 3.799, 6.501], [2.546, 6.866, 9.2], [3.883, 5.871, 7.02], [1.753, 7.31, 6.302], [0.702, 7.472, 11.323], [6.696, 2.753, 12.299], [3.786, 0.732, 11.265], [9.83, 2.774, 6.0], [2.514, 5.866, 6.125], [5.71, 3.415, 8.473], [10.408, 3.087, 13.045], [3.42, 10.47, 12.688], [7.04, 8.724, 6.299], [8.018, 1.841, 12.651], [1.814, 10.349, 12.758], [8.46, 1.379, 8.481], [5.245, 3.573, 10.06], [9.925, 0.622, 11.993], [4.424, 7.41, 7.045], [8.208, 7.499, 11.833], [5.634, 8.903, 5.495], [5.852, 5.462, 12.572], [9.563, 2.256, 12.063], [9.16, 6.843, 7.838], [8.917, 5.226, 5.787], [2.966, 1.63, 10.144], [7.925, 7.484, 10.194], [3.354, 1.25, 6.976], [6.888, 8.104, 7.821], [9.791, 6.971, 11.93], [7.098, 3.296, 6.204], [4.581, 2.198, 6.465], [8.854, 0.055, 7.631], [3.889, 0.548, 14.111], [7.098, 4.245, 12.611], [1.863, 7.658, 7.922], [7.009, 6.668, 12.484], [4.447, 6.484, 12.447], [5.304, 1.314, 14.529], [8.114, 7.74, 5.552], [9.216, 1.546, 24.49], [6.84, 1.617, 19.367], [8.14, 4.988, 20.89], [6.407, 1.544, 24.541], [9.217, 5.049, 24.488], [8.111, 8.644, 20.777], [1.477, 3.295, 22.729], [3.972, 8.545, 24.492], [5.397, 8.652, 20.653], [0.294, 4.864, 20.862], [1.651, 8.611, 18.925], [0.011, 10.293, 24.117], [8.212, 3.122, 18.834], [4.107, 3.213, 20.395], [3.967, 1.551, 24.486], [5.751, 3.515, 19.301], [7.845, 1.546, 23.018], [0.312, 0.008, 18.692], [4.008, 6.794, 22.532], [5.76, 10.345, 18.818], [9.223, 8.547, 24.491], [0.933, 6.522, 18.917], [3.35, 7.534, 18.584], [3.964, 5.049, 24.492], [6.406, 5.044, 24.542], [4.002, 3.302, 22.532], [7.118, 4.991, 18.816], [5.261, 6.796, 24.117], [6.949, 8.677, 19.161], [2.596, 5.047, 23.016], [9.58, 3.33, 20.386], [9.853, 6.504, 20.504], [4.205, 7.026, 20.282], [6.727, 3.296, 22.728], [0.014, 6.796, 24.113], [0.526, 5.196, 16.647], [0.131, 1.551, 20.729], [8.081, 1.521, 20.918], [9.26, 0.001, 15.394], [9.253, 3.294, 22.534], [1.849, 4.786, 18.071], [1.566, 1.554, 19.276], [7.844, 5.046, 23.017], [4.243, 10.28, 20.374], [9.256, 10.294, 22.533], [1.158, 5.046, 24.539], [8.196, 8.254, 17.534], [9.54, 10.295, 20.419], [1.157, 1.545, 24.545], [6.414, 8.547, 24.543], [6.731, 10.295, 22.725], [5.257, 3.296, 24.115], [6.707, 4.928, 16.921], [5.333, 1.496, 20.712], [6.732, 6.797, 22.731], [5.264, 10.294, 24.116], [1.48, 10.296, 22.729], [4.007, 10.292, 22.534], [0.127, 8.512, 20.355], [9.257, 6.797, 22.531], [5.321, 5.054, 14.12], [2.6, 8.547, 23.018], [2.593, 1.546, 23.018], [2.816, 1.552, 20.908], [3.405, 5.121, 20.605], [1.483, 6.798, 22.723], [8.892, 6.041, 18.786], [0.007, 3.294, 24.118], [6.042, 6.703, 19.236], [7.849, 8.546, 23.019], [1.164, 8.544, 24.54], [2.822, 8.562, 20.873], [5.191, 2.29, 15.783], [0.48, 3.216, 18.717], [6.17, 10.049, 10.198], [8.248, 0.04, 18.834], [8.996, 3.174, 15.726], [2.064, 4.673, 13.881], [0.538, 8.457, 17.164], [2.962, 3.009, 18.774], [3.364, 4.907, 16.815], [5.095, 4.302, 15.937], [9.458, 9.796, 17.175], [8.248, 10.44, 13.769], [4.856, 8.072, 15.807], [6.462, 0.196, 14.579], [10.038, 6.744, 17.319], [2.838, 10.373, 18.888]]}, "structure_after_r2SCAN": {"cell_angstrom": [10.5, 10.5, 30.0], "elements": "Si O Si O O O O O O Si O O Si O O O Si O O O Si O O O Si O O O O O Si O Si Si Si Si Si Si O O O O O Si Si O O O Si O O Si O Si Si O O Si O Si O O O O Si O O O O O Si O O Hf O O O O O O O O Hf Hf O Hf O O Hf O O O O O O O O O Hf Hf Hf Hf Hf Hf Hf O Hf O O O O O Hf Hf Hf Hf O O O Hf O O O Hf O O O Hf O O O O O Hf Hf O O O O Hf O Hf O O O O Cs O Cs Cs O O O Sc Sc Sc Cs O Sc O", "tags": "0010100110000100011111110000010100001110001101101101011001100100011011102112212211121121212121122212121112211112112122112222112222121221121212211111111111111111", "positions_angstrom": [[4.132, 8.754, 6.157], [2.688, 8.373, 5.455], [0.855, -0.02, 11.46], [7.721, 10.191, 6.518], [8.2, 8.954, 12.304], [3.812, 10.216, 6.765], [1.936, 1.716, 6.276], [3.682, 3.08, 10.267], [4.081, 9.024, 12.465], [5.612, 3.394, 6.869], [0.353, 2.418, 8.365], [10.269, 0.332, 6.871], [8.254, 7.881, 8.692], [9.318, 2.865, 10.523], [8.756, 3.938, 8.127], [3.432, 5.638, 8.575], [9.342, 2.672, 8.959], [1.466, 1.146, 10.487], [2.021, 7.34, 12.368], [6.275, 2.432, 10.72], [3.57, 7.611, 11.852], [5.457, 4.908, 10.853], [5.595, 2.189, 13.156], [1.238, 6.465, 10.093], [0.407, 1.832, 6.827], [3.043, 1.366, 8.545], [9.001, 9.326, 8.675], [4.945, 4.82, 6.446], [0.233, 7.231, 5.777], [0.671, 8.993, 10.832], [9.237, 6.753, 6.215], [3.477, 7.766, 10.196], [8.638, 3.799, 6.501], [2.546, 6.866, 9.2], [3.883, 5.871, 7.02], [1.753, 7.31, 6.302], [0.756, 7.426, 11.331], [6.778, 2.746, 12.251], [3.802, 0.746, 11.275], [9.83, 2.774, 6.0], [2.514, 5.866, 6.125], [5.71, 3.415, 8.473], [10.65, 2.985, 12.864], [3.424, 10.485, 12.698], [7.04, 8.724, 6.299], [8.118, 1.875, 12.623], [1.815, 10.374, 12.754], [8.46, 1.379, 8.481], [5.262, 3.544, 10.05], [9.914, 0.577, 11.844], [4.424, 7.41, 7.045], [8.273, 7.455, 11.792], [5.634, 8.903, 5.495], [5.94, 5.44, 12.466], [9.647, 2.224, 11.985], [9.16, 6.843, 7.838], [8.917, 5.226, 5.787], [2.984, 1.619, 10.144], [7.954, 7.403, 10.166], [3.354, 1.25, 6.976], [6.888, 8.104, 7.821], [9.843, 6.928, 11.93], [7.098, 3.296, 6.204], [4.581, 2.198, 6.465], [8.854, 0.055, 7.631], [3.941, 0.587, 14.086], [7.209, 4.246, 12.439], [1.863, 7.658, 7.922], [7.092, 6.65, 12.49], [4.57, 6.535, 12.357], [5.423, 1.238, 14.482], [8.114, 7.74, 5.552], [9.744, 1.506, 23.951], [7.295, 1.58, 18.841], [8.668, 4.944, 20.353], [6.935, 1.504, 24.001], [9.745, 5.008, 23.948], [8.609, 8.592, 20.24], [2.005, 3.255, 22.189], [4.5, 8.505, 23.952], [5.887, 8.622, 20.116], [0.826, 4.784, 20.144], [2.12, 8.588, 18.379], [0.539, 10.253, 23.578], [8.65, 3.097, 18.321], [4.572, 3.184, 19.874], [4.495, 1.511, 23.947], [6.193, 3.514, 18.772], [8.372, 1.506, 22.478], [0.78, -0.053, 18.185], [4.536, 6.754, 21.992], [6.23, 10.31, 18.29], [9.751, 8.507, 23.952], [1.37, 6.552, 18.378], [3.831, 7.526, 18.055], [4.492, 5.008, 23.952], [6.934, 5.004, 24.002], [4.53, 3.262, 21.992], [7.589, 4.978, 18.34], [5.789, 6.755, 23.578], [7.419, 8.645, 18.647], [3.124, 5.006, 22.476], [10.051, 3.246, 19.841], [10.351, 6.469, 19.96], [4.678, 6.997, 19.747], [7.255, 3.256, 22.188], [0.542, 6.755, 23.573], [0.902, 5.148, 16.199], [0.637, 1.497, 20.218], [8.577, 1.492, 20.372], [9.557, 0.093, 14.998], [9.781, 3.254, 21.994], [2.152, 4.724, 17.698], [2.047, 1.486, 18.755], [8.372, 5.006, 22.478], [4.725, 10.247, 19.83], [9.784, 10.254, 21.994], [1.686, 5.006, 23.999], [8.644, 8.232, 16.97], [10.03, 10.244, 19.904], [1.685, 1.504, 24.005], [6.941, 8.507, 24.003], [7.258, 10.254, 22.186], [5.784, 3.256, 23.576], [7.115, 4.922, 16.46], [5.821, 1.472, 20.174], [7.26, 6.757, 22.191], [5.792, 10.254, 23.576], [2.008, 10.256, 22.19], [4.535, 10.252, 21.995], [0.619, 8.477, 19.839], [9.785, 6.757, 21.992], [5.393, 4.949, 13.939], [3.127, 8.506, 22.478], [3.121, 1.506, 22.478], [3.323, 1.49, 20.374], [3.868, 5.094, 20.104], [2.011, 6.757, 22.184], [9.325, 6.083, 18.262], [0.535, 3.254, 23.578], [6.503, 6.665, 18.738], [8.377, 8.506, 22.479], [1.692, 8.504, 24.001], [3.316, 8.536, 20.333], [5.427, 2.18, 15.761], [0.867, 3.06, 18.116], [6.169, 9.995, 10.253], [8.71, -0.017, 18.334], [9.421, 3.141, 15.483], [2.396, 4.48, 13.656], [0.99, 8.447, 16.61], [3.371, 2.995, 18.307], [3.697, 4.912, 16.501], [5.39, 4.21, 15.78], [9.908, 9.773, 16.708], [8.334, 10.439, 13.586], [5.368, 7.8, 15.449], [6.537, 0.085, 14.41], [10.458, 6.758, 16.77], [3.317, 10.343, 18.34]]}, "run_times": ["melt and quench of 2 cells with the learned potential PET-MAD, 64 runs (160 atoms): 2,066 to 4,854 s each on 4 vCPUs (AMD EPYC, Intel Xeon).", "r²SCAN relaxation, 127 runs (160 atoms): 124 to 1,353 s each on 16 vCPUs (AMD EPYC, Intel Xeon).", "HSE06 single point, 4 runs (160 atoms): 469 to 1,361 s each on 16 vCPUs (AMD EPYC, Intel Xeon)."]}